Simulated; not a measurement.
{"formula": "Sc2Ru5AlSi2", "space_group": "P4/mbm", "property": "plasma frequency and Fermi velocity", "method": {"name": "r²SCAN", "program": "The DFT code and BoltzTraP2 26.3.1", "known_error": "In our tests on 28 metals, its plasma frequencies missed the measured ones by 13% in the median and were mostly too high, most of all in the magnets Fe and FeSn, at 1.7 and 2.6 times the measured."}, "notes": ["BoltzTraP2 interpolated the bands from 1252 irreducible k-points. The sums over the Fermi surface are at 300 K, without spin–orbit coupling. The plasma frequency is Drude's, unscreened. All electrons are taken to have one mean free path λ, which isn't calculated. Correlations that make electrons heavier are left out."], "values": {"plasma_frequency_eV": 3.42, "rms_fermi_velocity_1e5_m_per_s": 3.34, "resistivity_times_mean_free_path_1e-16_ohm_m2": 15.7, "lowest_plasma_frequency_eV": 2.53, "highest_plasma_frequency_eV": 4.73, "resistivity_times_mean_free_path_along_best_axis_1e-16_ohm_m2": 8.92, "resistivity_times_mean_free_path_along_worst_axis_1e-16_ohm_m2": 25.3}, "structure": {"cell": {"a": 9.673, "c": 3.157}, "sites": [["Sc", "4g", 0.1715, 0.6715, 0], ["Ru", "2c", 0, 0.5, 0.5], ["Ru", "8j", 0.0694, 0.2037, 0.5], ["Al", "2a", 0, 0, 0], ["Si", "4g", 0.3702, 0.8702, 0]], "relaxed_in": "r²SCAN", "starting_structure": "a calculated one from the Alexandria database"}, "ground_state": {"method": "r²SCAN", "program": "dft", "energy_above_hull_meV_per_atom": 0, "magnetic_order": "none"}, "notes_on_the_results": {"notes": ["The plasma frequency is 2.53 eV in the ab plane and 4.73 along c, with a root mean square of 3.42. On their own k-mesh, these sums have 0.59 states per eV and atom at the Fermi level.", "The resistivity times λ is 25.3 × 10⁻¹⁶ Ω m² in the ab plane and 8.92 along c, with a harmonic mean of 15.7."]}, "run_times": {"this_property": ["r²SCAN single point with band energies, 10 runs (20 atoms, 144 k-points): from 12 s (bands at 42 k-points) to 46 s (bands at 626 k-points) on 16 vCPUs (AMD EPYC), summing to 5.6 min.", "BoltzTraP2, band interpolation and Boltzmann transport, 5 runs (20 atoms): from 3 s (14 bands, 42 irreducible k-points) to 16 s (14 bands, 1,252 irreducible k-points) on 4 vCPUs (Intel Xeon), summing to 32 s.", "Together these used 92 vCPU-minutes."]}}